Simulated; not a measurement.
{"formula": "MgZn12", "space_group": "I4/mmm", "property": "plasma frequency and Fermi velocity", "method": {"name": "r²SCAN", "program": "The DFT code and BoltzTraP2 26.3.1", "known_error": "In our tests on 28 metals, its plasma frequencies missed the measured ones by 13% in the median and were mostly too high, most of all in the magnets Fe and FeSn, at 1.7 and 2.6 times the measured."}, "notes": ["BoltzTraP2 interpolated the bands from 1765 irreducible k-points. The sums over the Fermi surface are at 300 K, without spin–orbit coupling. The plasma frequency is Drude's, unscreened. All electrons are taken to have one mean free path λ, which isn't calculated. Correlations that make electrons heavier are left out."], "values": {"plasma_frequency_eV": 6.65, "rms_fermi_velocity_1e5_m_per_s": 9.95, "resistivity_times_mean_free_path_1e-16_ohm_m2": 11.8, "lowest_plasma_frequency_eV": 6.29, "highest_plasma_frequency_eV": 7.33, "resistivity_times_mean_free_path_along_best_axis_1e-16_ohm_m2": 10.7, "resistivity_times_mean_free_path_along_worst_axis_1e-16_ohm_m2": 12.5}, "structure": {"cell": {"a": 8.734, "c": 5.109}, "sites": [["Mg", "2a", 0, 0, 0], ["Zn", "8f", 0.25, 0.25, 0.25], ["Zn", "8i", 0.3519, 0, 0], ["Zn", "8j", 0.2829, 0.5, 0]], "relaxed_in": "r²SCAN", "starting_structure": "a calculated one from the Alexandria database"}, "ground_state": {"method": "r²SCAN", "program": "dft", "energy_above_hull_meV_per_atom": 36, "magnetic_order": "none"}, "notes_on_the_results": {"notes": ["The plasma frequency is 6.29 eV in the ab plane and 7.33 along c, with a root mean square of 6.65. On their own k-mesh, these sums have 0.26 states per eV and atom at the Fermi level.", "The resistivity times λ is 12.5 × 10⁻¹⁶ Ω m² in the ab plane and 10.7 along c, with a harmonic mean of 11.8."]}, "run_times": {"this_property": ["r²SCAN single point with band energies (13 atoms, 256 k-points, bands at 46 k-points): 18 s on 4 vCPUs (AMD EPYC).", "r²SCAN single point with band energies, 8 runs (13 atoms, 256 k-points): from 10 s (bands at 120 k-points) to 46 s (bands at 1,765 k-points) on 16 vCPUs (AMD EPYC), summing to 3.1 min.", "BoltzTraP2, band interpolation and Boltzmann transport, 5 runs (13 atoms, 8 bands): from 12 s (46 irreducible k-points) to 35 s (1,765 irreducible k-points) on 4 vCPUs (AMD EPYC), summing to 90 s.", "Together these used 57 vCPU-minutes."]}}